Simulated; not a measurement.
{"formula": "Si2SeS3", "space_group": "Cm", "property": "band gap under pressure", "method": {"name": "r²SCAN+rVV10, from cells of slightly less and more volume with the shape and atoms relaxed, at 0 K", "program": "dft", "known_error": "In our tests of r²SCAN on nine mostly stiff crystals without moments, the gap's dE/d ln V was on average 1.0 eV from the measured one and its dE/dP 7 meV per GPa, though a soft crystal's error per GPa can be many times that."}, "notes": ["Its molecules, chains or layers are only weakly bound to one another, so the modulus, and any slope per GPa, is rough.", "The remaining notes are on the crystal's structure and ground state.", "The gap in r²SCAN+rVV10 is typically 20 to 30% too narrow, by our tests."], "structure": {"cell": {"a": 11.173, "b": 5.597, "c": 5.618, "beta": 119.97}, "sites": [["Si", "4b", 0, 0.2472, 0], ["Se", "2a", 0.3722, 0, 0.6461], ["S", "2a", 0.1181, 0, 0.9115], ["S", "2a", 0.6164, 0, 0.3186], ["S", "2a", 0.8865, 0, 0.1012]], "relaxed_in": "r²SCAN+rVV10", "starting_structure": "a calculated one from the Open Quantum Materials Database"}, "values": {"gap_slope_with_pressure_meV_per_GPa": -199, "gap_slope_with_log_volume_eV": 2.37, "least_direct_gap_slope_with_log_volume_eV": 1.41, "hydrostatic_bulk_modulus_GPa": 11.9}, "ground_state": {"method": "r²SCAN+rVV10", "program": "dft", "energy_above_hull_meV_per_atom": 13, "band_gap_eV": 2.79, "magnetic_order": "none"}, "notes_on_the_results": {"notes": ["With 2% less and more volume (steps of 0.02 in ln V), and the shape and atoms relaxed, the pressure changes by +0.26 and −0.22 GPa, which is a bulk modulus of 11.9 GPa. Each 1% of volume changes a by 0.43%, b by 0.08% and c by 0.51%, and the angles too.", "The r²SCAN+rVV10 gap changes by −48 meV when squeezed and by +47 meV when stretched, so dE/d ln V is 2.37 eV and dE/dP is −199.3 meV per GPa.", "The least direct gap changes by −27 meV when squeezed and by +29 meV when stretched, so its dE/d ln V is 1.41 eV and its dE/dP is −118.8 meV per GPa."]}, "run_times": {"this_property": ["r²SCAN+rVV10 relaxation in a fixed cell, 9 runs (6 atoms, 245 k-points): from 6 s (1 step) to 18 s (5 steps) on 16 vCPUs (AMD EPYC), summing to 95 s.", "r²SCAN+rVV10 single point with band energies, 3 runs (6 atoms): from 13 s (4×4×4 k-mesh, bands at 68 k-points) to 14 s (64 k-points, bands at 80 k-points) on 4 vCPUs (AMD EPYC), summing to 40 s.", "Together these used 28 vCPU-minutes."]}}